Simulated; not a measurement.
{"formula": "CsKCeS3", "space_group": "C2/c", "property": "electric field gradients and quadrupole couplings", "method": {"name": "r²SCAN+rVV10", "program": "dft", "known_error": "In our tests on 74 crystals, 83 quadrupole couplings of various elements lay typically 10% from the measured ones, and within 25% four times in five, though small ones can be far off."}, "notes": ["The gradients are for atoms at rest. Vzz is the tensor's principal value of largest size. A coupling is the size of eQVzz/h, for the isotope's tabulated quadrupole moment Q (Stone, IAEA, INDC(NDS)-0833, 2021). A site's number counts its element's sites in the structure's order.", "Spin–orbit coupling is left out, which can move the gradients at and beside Ce. In our tests it moved some heavy elements' by next to nothing, and Bi's in Bi₂Se₃ by over half.", "The remaining notes are on the crystal's structure and ground state.", "r²SCAN leaves the 4f electron of trivalent Ce at the Fermi level, which can make an insulator a metal. A partly filled 4f shell has several states in r²SCAN, and a calculation can end in one that is up to 0.1 eV per atom above the lowest.", "The gap in r²SCAN+rVV10 is typically 20 to 30% too narrow, by our tests."], "caution": "The crystal's structure or ground state is in some doubt; see the notes after the results.", "values": {"sites": {"Cs": {"Vzz_1e21_V_per_m2": 3.18, "asymmetry": 0.79, "isotope": "133Cs", "quadrupole_coupling_size_MHz": 0.264, "highest_NQR_line_MHz": 0.053}, "K": {"Vzz_1e21_V_per_m2": 1.47, "asymmetry": 0.37, "Vzz_axis": "at 90° to its shortest bond (to S)", "isotope": "39K", "quadrupole_coupling_size_MHz": 2.15, "highest_NQR_line_MHz": 1.1}, "Ce": {"Vzz_1e21_V_per_m2": 14.7, "asymmetry": 0.04}, "S1": {"Vzz_1e21_V_per_m2": -3.52, "asymmetry": 0.64, "isotope": "33S", "quadrupole_coupling_size_MHz": 5.91, "highest_NQR_line_MHz": 3.15}, "S2": {"Vzz_1e21_V_per_m2": 0.86, "asymmetry": 0.31, "isotope": "33S", "quadrupole_coupling_size_MHz": 1.45, "highest_NQR_line_MHz": 0.734}}}, "structure": {"cell": {"a": 7.487, "b": 15.294, "c": 7.331, "beta": 103.59}, "sites": [["Cs", "4e", 0, 0.2464, 0.25], ["K", "4e", 0, 0.9209, 0.25], ["Ce", "4e", 0, 0.5567, 0.25], ["S", "4e", 0, 0.7221, 0.25], ["S", "8f", 0.2182, 0.4524, 0.5008]], "relaxed_in": "r²SCAN+rVV10", "starting_structure": "a calculated one from the Alexandria database"}, "ground_state": {"method": "r²SCAN+rVV10", "program": "dft", "energy_above_hull_meV_per_atom": 94, "magnetic_order": "none"}, "notes_on_the_results": {"notes": ["The remaining notes are on the crystal's structure and ground state.", "Its Ce comes out tetravalent, with no moment, which is doubtful in a compound without N, O, F or Cl: in our tests Ce was trivalent in all 30 such compounds that had a gap and a measured structure, though most of their formulas ask for that. So the real crystal, if it exists, may have moments on Ce, and then a narrower gap or none, whatever the method's usual error."]}, "run_times": {"this_property": ["r²SCAN+rVV10 single point with electric field gradients (12 atoms, 96 k-points): 13 s on 16 vCPUs (AMD EPYC)."]}}